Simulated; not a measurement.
{"formula": "PbTe", "space_group": "Fm-3m", "property": "point defect", "of": {"defect": "F on Te's site"}, "method": {"name": "r²SCAN+rVV10 supercell at one k-point, searched from several starting structures in PBEsol, corrected for its size, and set against HSE06's band edges, with the energies of the states that are stable or nearly so from a larger supercell of 128 atoms", "program": "VASP 6.6.1, with our DFT code for the band edges and the permittivity, and pydefect 0.10.1 for the correction", "known_error": "Twenty donors' levels were 0.15 eV from measured ones on average, but the seven deeper than 0.1 eV were 0.4 off and the worst 1.4; formation energies were 0.5 eV off for Schottky and Frenkel pairs, nearly all in halides, and a like calculation of neutral oxygen vacancies was 0.8 eV off; those tests had no larger supercell."}, "notes": ["Charges from +1 to −1 were calculated, in a supercell of 54 atoms whose images lie 13.8 Å apart. There, at one mean-value k-point, away from Γ, VASP relaxed eight defect structures with PBEsol, and then, with r²SCAN+rVV10, the best at each charge that the defect held. A relaxation stops, often at its first step in the second functional, once it is predicted to gain under 4 meV more in the first or 8 meV in the second, and that gain is counted. One that runs out of steps may have up to 50 meV left. The size correction (after Kumagai and Oba) uses a static permittivity of over 200.", "F₂ is taken as no richer than at 1000 K and 1 bar, and all else is at 0 K.", "Only the nearest neighbours are listed, so longer bonds may be left out.", "The remaining notes are on the crystal's structure and ground state.", "The ground state's two gaps alone don't show whether spin–orbit coupling has inverted the bands.", "Without spin–orbit coupling, the gap in r²SCAN+rVV10 of a compound of Pb, Bi or Po can be far wider than the real one, as it is in PbTe and Bi₂Te₃.", "With spin–orbit coupling a gap in r²SCAN+rVV10 is usually too narrow, unless the bands are inverted, so it needn't be nearer the real one than the gap without."], "structure": {"cell": {"a": 6.492}, "sites": [["Pb", "4a", 0, 0, 0], ["Te", "4b", 0.5, 0.5, 0.5]], "relaxed_in": "r²SCAN+rVV10", "starting_structure": "a measured one from the Crystallography Open Database"}, "values": {"host_band_gap_eV": 1.15, "stable_charges": [1, -1], "transition_levels": [{"charges": "+1/-1", "above_valence_band_eV": 1.02, "below_conduction_band_eV": 0.13}], "formation_energy_with_fermi_level_at_valence_band_top_eV": {"+1": 0.42, "-1": 2.46}, "formation_energy_with_fermi_level_in_mid_gap_eV": 1.0, "growth_for_these_energies": {"favours_the_defect": "most", "chemical_potentials_from_elements_at_0_K_eV": {"F": -3.89, "Te": -0.98}, "in_equilibrium_with": ["elemental Pb", "solid PbF₂ from the Materials Project"]}}, "ground_state": {"method": "r²SCAN+rVV10", "program": "our DFT code", "energy_above_hull_meV_per_atom": 0, "magnetic_order": "none"}, "notes_on_the_results": {"notes": ["Aligned by the mean electrostatic potential, HSE06's valence-band top lies 0.13 eV below r²SCAN+rVV10's, and its conduction-band bottom level with r²SCAN+rVV10's, whose gap is 1.02 eV with the supercell's settings. These values leave out spin–orbit coupling, which narrows the ground state's gap by 0.93 eV. Unless it is said below, a deep level stays put while those edges move, so its depth changes by that edge's shift.", "With r²SCAN+rVV10, VASP also relaxed the states that are stable or nearly so in a larger supercell, of 128 atoms whose images lie 18.4 Å apart, and corrected them likewise. That changed their energies by −0.01 eV at +1 and +0.27 eV at −1. The results include those changes, while the structures and any other state's energy are the first cell's. Counting from the valence-band top, the first cell alone gave (+1/−1) at 0.88 eV. A still larger cell might move (+1/−1) by up to as much again, either way.", "The level (+1/−1) takes more than one electron at once (negative U), and there the charge 0 lies 0.13 eV higher by a hydrogen-like estimate.", "At a charge of +1, it has 3 Pb at 2.47 to 2.81 Å, where Te had 6 Pb at 3.25 Å (of which 3 Pb are now 3.96 to 4.12 Å away), and lies 1.0 Å off the site. At a charge of −1, it has 3 Pb at 2.45 to 2.57 Å, where Te had 6 Pb at 3.25 Å (of which 3 Pb are now 3.80 to 4.04 Å away), and lies 1.3 Å off the site, and one Pb atom has moved 0.9 Å towards the defect's site."]}, "run_times": {"this_property": ["Our DFT code, r²SCAN single point, 2 runs (2 atoms): 3 s (8×8×8 k-mesh) and 6 s (5×5×5 k-mesh) on 4 vCPUs (Intel Xeon).", "Our DFT code, r²SCAN single point with band energies, 3 runs (2 atoms): from 3 s (5×5×5 k-mesh, bands at 47 k-points) to 5 s (5×5×5 k-mesh, bands at 13 k-points) on 4 vCPUs, summing to 12 s.", "Our DFT code, HSE06 single point with band energies (2 atoms, 6×6×6 k-mesh, bands at 1 k-point): 8 s on 16 vCPUs (AMD EPYC).", "Our DFT code, r²SCAN DFPT Γ-point phonons, permittivity and Born charges with their ground state (2 atoms, 7×7×7 k-mesh, 11×11×11 k-mesh for the density and further k-points of its own for the field's response): 38 s on 4 vCPUs (AMD EPYC).", "Our DFT code, r²SCAN DFPT Γ-point phonons with their ground state (2 atoms, 11×11×11 k-mesh): 12 s on 4 vCPUs (AMD EPYC).", "pydefect, finite-size charge corrections, 9 runs: 2 to 3 s each on 4 vCPUs, summing to 19 s.", "Its runs, timed or not, include those on the perfect crystal, and any on an element, but not those behind its hull of competing phases."]}}